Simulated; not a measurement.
{"property": "core-level binding energies and their shifts (XPS)", "surface": "hydroxylated bixbyite In₂O₃(111), with 3.4 bridging OH per nm²", "species": "What this step leaves on the surface.", "step": "Co-reactant's ligand exchange, on hydroxylated bixbyite In₂O₃(111), with 3.4 bridging OH per nm²: first Sn(NMe₂)₄ binds at O–H and loses NMe₂ as HNMe₂; and in this step H₂O replaces the grafted group's NMe₂ with OH, releasing HNMe₂", "equation": "O–Sn(NMe₂)₃* + H₂O → O–Sn(NMe₂)₂(OH)* + HNMe₂", "notation": "A star marks what is bound to the surface. The atoms before a grafted atom count the surface's hydrogens that its ligands have taken, and it may be bonded to more. NMe₂ is dimethylamido.", "molecules": ["Sn(NMe₂)₄, tetrakis(dimethylamido)tin (TDMASn)", "H₂O, water", "HNMe₂, dimethylamine"], "structure_from": "r²SCAN+rVV10 in our DFT code relaxed it, after a search with a learned potential. In that functional the step's energy is -0.33 eV, where a negative one is downhill. That doesn't show that the step occurs, and the product may have lower forms.", "series": ["Core levels after a step on several surfaces: first Sn(NMe₂)₄ binds at X–H and loses NMe₂ as HNMe₂; and in this step H₂O replaces the grafted group's NMe₂ with OH, releasing HNMe₂, changing the surface", "Core levels after a step on hydroxylated bixbyite In₂O₃(111), with 3.4 bridging OH per nm²: first SnL₄ binds at O–H and loses L as HL; and in this step H₂O replaces the grafted group's L with OH, releasing HL, changing the ligand L", "Core levels after a step on hydroxylated bixbyite In₂O₃(111), with 3.4 bridging OH per nm²: first a precursor of Sn binds at O–H and loses NMe₂ as HNMe₂; and in this step H₂O replaces the grafted group's NMe₂ with OH, releasing HNMe₂, changing the rest of the precursor"], "slab": "The slab was cut from the bulk crystal, with 3 trilayers, of which the lowest is held. Water was split on it, at places that were sought with the learned potential PET-MAD and ranked in r²SCAN+rVV10. Its back has the same ending, which is held too. Here its cell has 79 O, 48 In, 24 H, Sn, 4 C and 2 N in all, on 1.78 nm², which makes 0.56 of the added species per nm².", "definition": "A binding energy is the energy that takes one electron out of that atom's core shell, with the other electrons relaxed and the nuclei held, as in the main line of an X-ray photoelectron spectrum (XPS). It counts from the clean face's vacuum level, with the substrate's own lines held where they are on the clean face, as spectra are aligned in practice. A measured spectrum counts from the sample's Fermi level, and so lies several eV lower, so it's the distances between the lines here, the substrate's included, that compare with one. A shift is this line less the other, so that a positive one is a higher binding energy. Its initial-state part is the change in the depth of the shell's Kohn–Sham level without a hole, and its final-state part is the rest, which is negative where the hole is better screened. Satellites, multiplets and vibrations are left out.", "method": "Plane-wave PAW DFT in VASP 6.6.1, in r²SCAN, HSE06 and PBEsol, all on that one structure, with a cutoff of 450 eV, real-space projectors, Gaussian smearing of 0.05 eV, the Γ point, and the Coulomb kernel cut off across the vacuum. The PAW files are O, In_d, H, Sn_d, C and N_GW. Each energy is the difference of two self-consistent total energies, with and without the hole (ΔSCF). The hole is spherical and has no spin, and the rest of the core is frozen. The runs have no spin. The electron leaves the slab. Our own classical correction turns the thin slab, with a hole in every cell, into a thick solid with one hole. It treats the hole as a charge in a layered dielectric (after Komsa and Pasquarello, Phys. Rev. Lett. 110, 095505, 2013), whose permittivity is the slab's own answer to a field in r²SCAN. With a hole the bands' fillings are held, with few or no empty bands, so VASP's warnings of too few bands and of their order are expected. The energy is minimised until a step gains under 3 meV, or for at most 16 steps (twice, if those still gain over 30), in PBEsol from the ground state's orbitals, and then in each other functional from the last one's. That aims at the state which grows out of the ground state, though where the hole pulls an empty level down, electrons can drift into it. Charges are Bader's, from critic2, and count the hole's own. They're only a rough guide to a shift, since a hole makes its atom's basin swell, and the border between two atoms of one element moves easily. So a species' gain of Bader electrons overstates what the hole draws from the slab, most of all where its atom is bonded to the surface. A bond here is a distance within about 0.4 Å of the sum of two covalent radii.", "scale": "The calculation gives only differences, so each functional is made to match one measured line of each element, which no shift depends on: Sn 3d5/2 at 484.9 eV from the Fermi level in white tin (as given by the X-Ray Data Booklet), with HSE06 made to match r²SCAN on SnMe4 gas instead; N 1s at 405.52 eV in NH3 gas (as given by Jana and Herbert, 2023); O 1s at 539.9 eV in H2O gas (as given by Ozaki et al., 2016); C 1s at 290.84 eV in CH4 gas (as given by Wang and Chong, 2025); In 3d5/2 at 443.9 eV from the Fermi level in indium (as given by the X-Ray Data Booklet), with HSE06 made to match r²SCAN on InMe3 gas instead. ", "known_errors": "Our lab check was on OH, water and small molecules on oxides, half of them on TiO₂. r²SCAN missed 14 measured shifts between two lines of one element in one sample by 0.30 eV on average, or 11% of their mean size (HSE06 by 0.31 eV and PBEsol by 0.29 eV), and by 1.1 at most, and had the right sign in 14 of the 14 of 0.2 eV or more. It missed 4 distances between lines of unlike elements by 0.34 eV on average, or 0.16% (HSE06 by 0.26 eV and PBEsol by 0.53 eV), and by 0.5 at most. That met our own marks. It had no case like this one, with such a species on this sort of substrate, so these values' errors may be larger. The scale of Sn and In is set in a metallic crystal, and carries over to other materials less well. On such scales r²SCAN's binding energies of gases were off from measurements by -0.1 to +0.1 eV for Sn, -1.2 to -0.3 eV for Ti, -1.1 to -0.3 eV for Cr, +0.3 to +0.4 eV for Fe and +0.2 to +0.9 eV for Co (at most 0.3%), and no other element was tested. A distance between such a line and another element's has that error too, and shifts between like compounds should be surer. On the molecules by which we chose the PAW files, r²SCAN's shifts differed on average from those of all-electron PySCF, whose whole core relaxes, by 0.03 eV for Sn (1%; 5 molecules; 0.17 eV in the final-state part alone), 0.04 eV for N (1%; 8 molecules; 0.02 eV in the final-state part alone), 0.03 eV for O (2%; 8 molecules; 0.05 eV in the final-state part alone), 0.05 eV for C (1%; 10 molecules; 0.03 eV in the final-state part alone) and 0.04 eV for In (2%; 3 molecules; 0.08 eV in the final-state part alone). In tests on a few insulators and semiconductors, a line moved by 0.03 eV on average and 0.16 at most with the holes twice as far apart, at the same coverage (21 holes, in PBEsol); by 0.03 eV on average and 0.10 at most with a thicker slab (9 holes, in PBEsol); by 0.01 eV on average and 0.08 at most with a finer k-mesh (15 holes, in PBEsol); by 0.03 eV on average and 0.13 at most with a cutoff of 600 eV and exact projectors (9 holes, in r²SCAN). Between our thin slabs of one compound, the distance of the substrate's own lines from each other varies by up to about 0.4 eV (0.7 in SrTiO₃). No shift of a surface species from a free molecule was checked against measurements, and such a one also has the error of the face's vacuum level. The lines are for this coverage, and include the field of the species in the other cells. In three PBEsol tests outside metals, a quarter of the coverage moved a line by 0.14 to 0.37 eV, or 14 to 27% of the species' change to the vacuum level. A line also depends on its structure: bonds 0.02 Å shorter moved one molecule's Hf 4f by 0.22 eV.", "substrate": {"about": "Its own lines are of a hole on one atom near the clean slab's middle, which is only 4 Å under its outermost atoms, moved by their initial-state shifts to the mean of that element's atoms there.", "binding_energy_eV": {"In 3d5/2": {"r²SCAN": 448.24, "HSE06": 448.26, "PBEsol": 448.19}, "O 1s": {"r²SCAN": 533.87, "HSE06": 533.83, "PBEsol": 534.06}}, "standard_deviation_of_those_atoms'_levels_in_r²SCAN_eV": {"In": 0.26, "O": 0.22}, "electronic_permittivity_in_the_slab's_middle_in_r²SCAN": 4.4, "change_of_the_vacuum_level_from_the_clean_face's_in_r²SCAN_eV": 0.47}, "lines": [{"line": "Sn 3d5/2", "atom": "Sn1", "which_is": "Sn in C4H13N2OSn, bonded to O and 2 N, and to 2 O of the surface", "atoms_like_it_with_itself": 1, "bond_lengths_ang": {"O": [2.02], "N": [2.12, 2.14], "surface O": [1.96, 2.18]}, "height_over_the_clean_face's_outermost_heavy_atom_ang": 1.4, "binding_energy_eV": {"r²SCAN": 490.38, "HSE06": 490.47, "PBEsol": 490.25}, "shifts": [{"from": "free Sn(NMe2)4's Sn bonded to 4 N", "eV": {"r²SCAN": -1.09, "HSE06": -1.11, "PBEsol": -1.08}, "initial-state_part_in_r²SCAN_eV": -0.28, "final-state_part_in_r²SCAN_eV": -0.81}], "in_r²SCAN": {"bader_charge_without_and_with_the_hole_e": [2.28, 2.52], "species'_gain_of_bader_electrons_with_the_hole": 0.35, "correction_for_the_hole's_images_already_included_eV": 2.05}}, {"line": "N 1s", "atom": "N2", "which_is": "N in C4H13N2OSn, bonded to 2 C and Sn, and to In of the surface", "atoms_like_it_with_itself": 1, "bond_lengths_ang": {"C": [1.47, 1.47], "Sn": [2.14], "surface In": [2.33]}, "height_over_the_clean_face's_outermost_heavy_atom_ang": 1.3, "binding_energy_eV": {"r²SCAN": 402.57, "HSE06": 402.64, "PBEsol": 402.78}, "shifts": [{"from": "free Sn(NMe2)4's N bonded to 2 C and Sn", "eV": {"r²SCAN": -0.8, "HSE06": -0.8, "PBEsol": -0.76}, "initial-state_part_in_r²SCAN_eV": 0.42, "final-state_part_in_r²SCAN_eV": -1.22}], "in_r²SCAN": {"bader_charge_without_and_with_the_hole_e": [-1.22, -1.19], "species'_gain_of_bader_electrons_with_the_hole": 0.29, "correction_for_the_hole's_images_already_included_eV": 2.05}}, {"line": "O 1s", "atom": "O3", "which_is": "O in C4H13N2OSn, bonded to H and Sn", "atoms_like_it_with_itself": 1, "bond_lengths_ang": {"H": [0.96], "Sn": [2.02]}, "height_over_the_clean_face's_outermost_heavy_atom_ang": 3.4, "binding_energy_eV": {"r²SCAN": 535.12, "HSE06": 535.06, "PBEsol": 535.2}, "shifts": [{"from": "the substrate's own line", "eV": {"r²SCAN": 1.25, "HSE06": 1.23, "PBEsol": 1.15}, "initial-state_part_in_r²SCAN_eV": -0.37, "final-state_part_in_r²SCAN_eV": 1.62}, {"from": "free H2O's O bonded to 2 H", "eV": {"r²SCAN": -4.78, "HSE06": -4.84, "PBEsol": -4.7}, "initial-state_part_in_r²SCAN_eV": -1.75, "final-state_part_in_r²SCAN_eV": -3.03}], "in_r²SCAN": {"bader_charge_without_and_with_the_hole_e": [-1.25, -0.77], "species'_gain_of_bader_electrons_with_the_hole": 0.22, "correction_for_the_hole's_images_already_included_eV": 2.22}}, {"line": "C 1s", "atom": "C4", "which_is": "C in C4H13N2OSn, bonded to 3 H and N", "atoms_like_it_with_itself": 4, "bond_lengths_ang": {"H": [1.09, 1.09, 1.1], "N": [1.47]}, "height_over_the_clean_face's_outermost_heavy_atom_ang": 2.0, "binding_energy_eV": {"r²SCAN": 289.73, "HSE06": 289.75, "PBEsol": 289.72}, "shifts": [{"from": "free Sn(NMe2)4's C bonded to 3 H and N", "eV": {"r²SCAN": -1.23, "HSE06": -1.23, "PBEsol": -1.23}, "initial-state_part_in_r²SCAN_eV": -0.21, "final-state_part_in_r²SCAN_eV": -1.02}], "in_r²SCAN": {"bader_charge_without_and_with_the_hole_e": [0.27, -0.79], "species'_gain_of_bader_electrons_with_the_hole": 0.18, "range_of_the_like_atoms'_initial-state_shifts_from_this_one_eV": [-0.09, 0.04], "correction_for_the_hole's_images_already_included_eV": 2.1}}, {"line": "N 1s", "atom": "N5", "which_is": "N in C4H13N2OSn, bonded to 2 C and Sn", "atoms_like_it_with_itself": 1, "bond_lengths_ang": {"C": [1.47, 1.47], "Sn": [2.12]}, "hydrogen_bonds": ["accepted from O, 1.52 Å from the H"], "height_over_the_clean_face's_outermost_heavy_atom_ang": 1.7, "binding_energy_eV": {"r²SCAN": 402.68, "HSE06": 402.75, "PBEsol": 402.88}, "shifts": [{"from": "free Sn(NMe2)4's N bonded to 2 C and Sn", "eV": {"r²SCAN": -0.7, "HSE06": -0.69, "PBEsol": -0.67}, "initial-state_part_in_r²SCAN_eV": 0.28, "final-state_part_in_r²SCAN_eV": -0.98}], "in_r²SCAN": {"bader_charge_without_and_with_the_hole_e": [-1.24, -1.19], "species'_gain_of_bader_electrons_with_the_hole": 0.26, "correction_for_the_hole's_images_already_included_eV": 2.1}}, {"line": "In 3d5/2", "atom": "In6", "which_is": "surface In bonded to 5 O, and to N of the species", "atoms_like_it_with_itself": 1, "bond_lengths_ang": {"O": [2.14, 2.17, 2.18, 2.24, 2.39], "species N": [2.33]}, "height_over_the_clean_face's_outermost_heavy_atom_ang": -1.1, "binding_energy_eV": {"r²SCAN": 448.34, "HSE06": 448.36, "PBEsol": 448.27}, "shifts": [{"from": "the substrate's own line", "eV": {"r²SCAN": 0.09, "HSE06": 0.1, "PBEsol": 0.08}, "initial-state_part_in_r²SCAN_eV": 0.08, "final-state_part_in_r²SCAN_eV": 0.01}], "in_r²SCAN": {"bader_charge_without_and_with_the_hole_e": [1.9, 2.3], "correction_for_the_hole's_images_already_included_eV": 1.83}}, {"line": "O 1s", "atom": "O7", "which_is": "surface O bonded to 3 In, and to Sn of the species", "atoms_like_it_with_itself": 1, "bond_lengths_ang": {"In": [2.12, 2.24, 2.33], "species Sn": [2.18]}, "height_over_the_clean_face's_outermost_heavy_atom_ang": -0.6, "binding_energy_eV": {"r²SCAN": 533.97, "HSE06": 533.91, "PBEsol": 534.15}, "shifts": [{"from": "the substrate's own line", "eV": {"r²SCAN": 0.1, "HSE06": 0.08, "PBEsol": 0.09}, "initial-state_part_in_r²SCAN_eV": 0.1, "final-state_part_in_r²SCAN_eV": 0.0}], "in_r²SCAN": {"bader_charge_without_and_with_the_hole_e": [-1.29, -0.83], "correction_for_the_hole's_images_already_included_eV": 1.87}}, {"line": "O 1s", "atom": "O8", "which_is": "surface O bonded to In, and to Sn of the species", "atoms_like_it_with_itself": 1, "bond_lengths_ang": {"In": [2.08], "species Sn": [1.96]}, "hydrogen_bonds": ["accepted from O, 1.80 Å from the H"], "height_over_the_clean_face's_outermost_heavy_atom_ang": 0.7, "binding_energy_eV": {"r²SCAN": 533.7, "HSE06": 533.65, "PBEsol": 533.89}, "shifts": [{"from": "the substrate's own line", "eV": {"r²SCAN": -0.17, "HSE06": -0.17, "PBEsol": -0.16}, "initial-state_part_in_r²SCAN_eV": -0.49, "final-state_part_in_r²SCAN_eV": 0.32}], "in_r²SCAN": {"bader_charge_without_and_with_the_hole_e": [-1.25, -0.77], "correction_for_the_hole's_images_already_included_eV": 1.96}}, {"line": "In 3d5/2", "atom": "In9", "which_is": "surface In bonded to 5 O", "atoms_like_it_with_itself": 1, "bond_lengths_ang": {"O": [2.09, 2.13, 2.13, 2.14, 2.28]}, "height_over_the_clean_face's_outermost_heavy_atom_ang": -1.5, "binding_energy_eV": {"r²SCAN": 448.68, "HSE06": 448.73, "PBEsol": 448.6}, "shifts": [{"from": "the substrate's own line", "eV": {"r²SCAN": 0.43, "HSE06": 0.48, "PBEsol": 0.42}, "initial-state_part_in_r²SCAN_eV": 0.41, "final-state_part_in_r²SCAN_eV": 0.02}], "in_r²SCAN": {"bader_charge_without_and_with_the_hole_e": [1.88, 2.28], "correction_for_the_hole's_images_already_included_eV": 1.75}}], "agreement_of_the_functionals": {"shifts_whose_sign_they_agree_on": 8, "shifts_whose_sign_they_disagree_on": 0, "other_shifts_within_0.1_eV_of_zero_in_one_or_more": 2, "their_mean_span": "0.05 eV, or 4% of the shifts' mean size"}, "clean_face's_top_atoms'_binding_energies_in_r²SCAN_eV": ["O bonded to H and 2 In, 0.0 Å deep: 535.39", "In bonded to 6 O, 1.2 Å deep: 448.66", "O bonded to H and 3 In, 0.3 Å deep: 536.43", "O bonded to 3 In, 0.8 Å deep: 533.67", "In bonded to 5 O, 1.3 Å deep: 448.44", "O bonded to 4 In, 2.2 Å deep: 533.57", "O bonded to 4 In, 1.9 Å deep: 534.00", "In bonded to 5 O, 1.7 Å deep: 448.78"], "structure": {"about": "In Å, with z along the outward normal. The atoms with lines are numbered, and the rest of the species and the slab's nearest atoms follow.", "cell_ang": [[14.324, 0.0, 0.0], [-7.162, 12.405, 0.0], [0.0, 0.0, 24.0]], "atoms": ["Sn1 0.00 0.00 0.00", "N2 -1.86 1.03 -0.17", "O3 -0.24 -0.35 1.97", "C4 -1.80 2.33 0.52", "N5 2.00 0.63 0.31", "In6 -2.01 1.26 -2.49", "O7 0.11 0.66 -2.08", "O8 -0.16 -1.81 -0.73", "In9 -3.80 -1.63 -2.93", "C 2.12 2.06 0.63", "C 2.67 -0.18 1.33", "H 3.18 2.34 0.66", "H 1.64 2.67 -0.14", "H 1.69 2.30 1.61", "H 3.74 0.07 1.33", "H 2.56 -1.24 1.09", "H 2.26 -0.02 2.33", "C -2.93 0.22 0.46", "H -1.02 2.95 0.08", "H -1.60 2.18 1.59", "H -2.74 2.86 0.41", "H -2.93 -0.79 0.04", "H -3.90 0.67 0.25", "H -2.77 0.15 1.54", "H -0.67 -1.20 2.11", "H 2.88 0.38 -0.90", "H 1.41 -2.65 -1.03", "In 0.05 -1.56 -2.78", "O -5.60 -2.51 -2.33", "In 1.84 1.37 -3.07", "O -4.02 -1.64 -5.04", "O -4.00 0.41 -2.34", "O -1.84 -0.93 -3.42", "O -1.93 3.39 -2.28", "O -1.99 1.55 -4.65", "O -3.36 -3.84 -3.22", "O 1.44 3.37 -2.38", "O 3.42 0.25 -1.81", "O 2.01 -2.90 -1.77", "O 1.74 -0.78 -3.87", "H 5.74 3.09 -0.49", "O 5.59 3.10 -1.44", "In -5.52 -4.43 -3.16", "In -2.12 -0.50 -5.55", "O -0.15 -3.47 -3.66", "In -3.45 -3.62 -5.69", "H -0.74 6.33 -0.52", "In -0.24 4.65 -2.84", "H 5.18 -2.58 -0.79"]}, "run_times": ["the ground state of a slab in VASP, in PBEsol and then r²SCAN and then HSE06, with its answer to a field (158 atoms): 4,584 s on 16 vCPUs (AMD EPYC).", "a core hole of a slab in VASP, in PBEsol and then r²SCAN and then HSE06, 9 runs (158 atoms): 2,284 to 4,763 s each on 16 vCPUs (AMD EPYC, Intel Xeon)."]}